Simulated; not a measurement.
{"material": "amorphous Ge₂₀Te₈₀", "family": "chalcogenide glasses", "design": {"Ge": 20, "As": 0, "Sb": 0, "Si": 0, "Ga": 0, "chalcogens": {"Te": 100}}, "nominal_atomic_percent": {"Ge": 20, "Te": 80.0}, "method": "A learned potential (a NEP fitted to r²SCAN-D3) cooled 16 melts of about 400 atoms from 1400 K at 0.5 K/ps in LAMMPS. The melts were cooled under 0.1 GPa, which was then released. The densities and neighbours are the potential's, at 300 K, over the 16 that stayed amorphous. The mean coordination counts an atom's neighbours, which lie within 1.18 times the sum of the covalent radii. The neighbours are counted in the same way. The rest are means over small cells, which the potential quenched faster. r²SCAN-D3 in the DFT code relaxed the atoms without spin, in a cell whose volume the potential had set, and HSE06 was run on the result. A gap lies between a cell's highest filled and lowest empty levels at Γ. The gap without tail states leaves about four orbitals per hundred atoms out of each band. The formation energy is from the elements' crystals, with no correction. The quench is many orders of magnitude faster than any real melt's, and the glass has no hydrogen or pores, so a deposited film may be denser or lighter. This composition may crystallise or unmix when it is really melted. In tests r²SCAN-D3 lowered the potential's resting cells by 20 to 75 meV/atom, so the potential's structures are approximate.", "check_against_measurements": {"summary": "This method's density was compared with 44 bulk chalcogenide glasses. It was 5% low on average and 12% low at worst, and a change between any two was off by 4.4% (root mean square). Between like glasses of one series it did no better than keeping the volume of an atom constant. The error follows the composition, for a reason that is unchecked. Ge–As–Se glasses with at most 25% Ge and at least 60% Se were 6 to 10% too light and GeS₂ 12%, while selenides with 33 to 40% Ge were within 2%, glasses with Ga within about 3%, and tellurides 0 to 5% too light. The number density is the same quantity over the known mean mass, so it has the same errors. No deposited film was compared, and nor was any gap, formation energy or coordination number.", "properties": {"density": {"bar": "met", "least_change_taken_as_resolved": "13%"}, "number density": {"bar": "met", "least_change_taken_as_resolved": "13%"}}}, "density_g_per_cm3": {"mean": 5.382, "standard_error": 0.006}, "atoms_per_nm3": {"mean": 27.794, "standard_error": 0.031}, "mean_coordination": {"mean": 2.595, "standard_error": 0.008}, "formation_energy_ev_per_atom": {"mean": 0.071, "standard_error": 0.003}, "r2scan_gap_ev": {"mean": 0.397, "standard_error": 0.062}, "r2scan_gap_without_tail_states_ev": {"mean": 0.939, "standard_error": 0.03}, "hse06_gap_ev": {"mean": 0.613, "standard_error": 0.093}, "hse06_gap_without_tail_states_ev": {"mean": 1.271, "standard_error": 0.035}, "each_glass_density_g_per_cm3": [5.379, 5.4, 5.334, 5.397, 5.397, 5.366, 5.364, 5.387, 5.4, 5.373, 5.399, 5.436, 5.38, 5.377, 5.371, 5.348], "neighbours": {"Ge": {"Ge": {"number": 0.139, "distance_angstrom": 2.517}, "Te": {"number": 3.81, "distance_angstrom": 2.657}}, "Te": {"Ge": {"number": 0.953, "distance_angstrom": 2.657}, "Te": {"number": 1.304, "distance_angstrom": 2.889}}}, "small_cells": {"asked": 6, "relaxed": 6, "with_hse06": 6, "whose_relaxation_ended_early": 0, "with_crystalline_order": 0}, "run_times": ["a learned potential's quench at 0.5 K/ps in LAMMPS, 4 melts to a run, 4 runs (400 atoms): 4,425 to 6,934 s each on 4 vCPUs (AMD EPYC, Intel Xeon).", "a learned potential's quench of 6 small cells in LAMMPS (80 atoms): 239 s on 4 vCPUs (AMD EPYC).", "r²SCAN-D3 relaxation, 6 runs (80 atoms): 156 to 658 s each on 16 vCPUs (AMD EPYC, Intel Xeon).", "r²SCAN-D3 single point, 6 runs (80 atoms): 8 to 53 s each on 16 vCPUs (AMD EPYC, Intel Xeon).", "HSE06 single point, 6 runs (80 atoms): 32 to 57 s each on 16 vCPUs (AMD EPYC, Intel Xeon)."]}